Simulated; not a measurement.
{"formula": "Rb2Tl2PbBr6", "space_group": "C2/m", "property": "relaxed structure and formation energy", "method": {"name": "r²SCAN+rVV10", "program": "dft"}, "notes": ["A learned potential took the relaxation's first steps, and DFT finished it. No distortion of lower symmetry was looked for, except any that an order of spins or orbitals brings, so the crystal may be unstable against one.", "The values with spin–orbit coupling rest on a further run, with no atom moved. All the others leave it out. In our tests on four compounds of Pb, formation energies lay 0.12 eV per atom below measured enthalpies on average without the coupling, and 0.03 below with it.", "The hull is built from a list of measured and predicted phases of these elements, in the same method. Most of those were relaxed by a learned potential and then loosely by DFT, which in a few left the potential's cell as it was.", "Without spin–orbit coupling, which lowers free atoms of Tl, Pb, Bi and Po, the cohesive energy is too high.", "A label such as Br1 counts that element's sites, in the structure's order.", "The formation energy is relative to bcc Rb, hcp Tl, fcc Pb and solid Br₂.", "Our list of phases has no other structure of this formula, so none was compared.", "Without spin–orbit coupling, the gap in r²SCAN+rVV10 of a halide of Tl or Pb is typically about 10% too narrow.", "With spin–orbit coupling a gap in r²SCAN+rVV10 is usually too narrow, so it needn't be nearer the real one than the gap without."], "values": {"formation_energy_eV_per_atom": -1.324, "energy_above_hull_meV_per_atom": 48, "cohesive_energy_eV_per_atom": 2.99, "band_gap_eV": 3.25, "gap_is_direct": false, "least_direct_gap_eV": 3.36, "density_g_per_cm3": 4.93, "volume_Å3_per_atom": 38.8, "magnetic_order": "none", "formation_energy_with_spin_orbit_eV_per_atom": -1.267, "band_gap_with_spin_orbit_eV": 2.69, "least_direct_gap_with_spin_orbit_eV": 2.78, "dimensions_of_bonding": 3, "is_polar": false, "nearest_neighbours_Å": {"Pb–Br": 3.04, "Tl–Br": 3.26, "Rb–Br": 3.38}, "neighbours": {"Rb": "6 Br (2 at 3.38, 2 at 3.39 and 2 at 3.41 Å) [RbBr₆ octahedron, angles 78 to 101°]", "Tl": "6 Br (2 at 3.26, 2 at 3.29 and 2 at 3.37 Å) [TlBr₆ octahedron, angles 80 to 98°]", "Pb": "6 Br at 3.04 Å [PbBr₆ octahedron]", "Br1": "1 Pb at 3.04 Å, 2 Tl at 3.26 Å and 2 Rb at 3.39 Å", "Br2": "1 Pb at 3.04 Å, 2 Tl at 3.29 and 3.37 Å and 2 Rb at 3.38 and 3.41 Å"}, "lowest_mixture_of_other_formulas": [{"formula": "Rb4PbBr6", "space_group": "R-3c", "share_of_atoms": 0.429, "formation_energy_eV_per_atom": -1.75, "structure_is_from": "the Materials Project"}, {"formula": "TlBr", "space_group": "Pm-3m", "share_of_atoms": 0.364, "formation_energy_eV_per_atom": -0.954, "structure_is_from": "the Materials Project"}, {"formula": "RbPb2Br5", "space_group": "I4/mcm", "share_of_atoms": 0.208, "formation_energy_eV_per_atom": -1.324, "structure_is_from": "the Materials Project"}], "energy_above_that_mixture_meV_per_atom": 48}, "structure": {"cell": {"a": 8.538, "b": 13.814, "c": 7.714, "beta": 110.26}, "sites": [["Rb", "4g", 0, 0.3422, 0], ["Tl", "4h", 0, 0.1807, 0.5], ["Pb", "2a", 0, 0, 0], ["Br", "4i", 0.2057, 0, 0.7475], ["Br", "8j", 0.2293, 0.1547, 0.2367]], "relaxed_in": "r²SCAN+rVV10", "before_relaxation": {"source": "a calculated one from the Alexandria database", "space_group": "C2/m", "cell": {"a": 8.645, "b": 14.057, "c": 8.068, "beta": 110.1}, "sites": [["Rb", "4g", 0, 0.3411, 0], ["Tl", "4h", 0, 0.1767, 0.5], ["Pb", "2a", 0, 0, 0], ["Br", "4i", 0.2051, 0, 0.7563], ["Br", "8j", 0.2245, 0.1554, 0.2337]]}}, "notes_on_the_results": {"notes": ["Through its 6 Br, Tl shares edges with 3 Tl and 2 Pb, and corners with 2 Pb. Through its 6 Br, Pb shares edges with 4 Tl, and corners with 4 Tl. That count leaves out Rb.", "No moments survive from a start with parallel spins.", "The band gap is indirect, from a point near k = (0, 0.51, 0) to the zone-boundary point k = (0, 1, 0). At their nearest, the two edges' k-points lie 0.22 Å⁻¹ apart. The least direct gap lies at the zone-boundary point k = (0, 1, 0). Here k is in the reciprocal axes of the conventional cell."], "on_the_method": {"known_error": "On compounds with a large volume per atom in our tests, it missed measured formation enthalpies by 0.06 eV per atom and volumes by 1.7% on average. Its competing phases and elements may have used any of our builds. Put on one zero, their energies agreed within 0.13 meV per atom in nine of ten, but about one magnetic run in fifty ended in another state."}}, "run_times": {"relaxation_and_ground_state": ["The learned potential PET-MAD, first guess at the structure, which DFT may not use (11 atoms): 16 s on 4 vCPUs (AMD EPYC).", "r²SCAN+rVV10 single point, 2 runs (11 atoms): 9 s (20 k-points) and 14 s (3×3×3 k-mesh, spin-polarised) on 4 vCPUs.", "r²SCAN+rVV10 relaxation, 2 runs (11 atoms): 29 s (96 k-points, 2 steps) and 55 s (3×3×3 k-mesh, 6 steps) on 16 vCPUs (Intel Xeon).", "r²SCAN+rVV10 single point with band energies (11 atoms, 3×3×3 k-mesh, bands at 66 k-points): 5 s on 16 vCPUs (AMD EPYC).", "r²SCAN+rVV10 single point with band energies (11 atoms, 3×3×3 k-mesh, bands at 14 k-points): 10 s on 4 vCPUs (Intel Xeon).", "r²SCAN+rVV10+SOC single point with band energies, 2 runs (11 atoms, 20 k-points): 10 s (bands at 11 k-points) and 14 s (with a search for the band edges over many further k-points) on 16 vCPUs (Intel Xeon).", "Together these used 33 vCPU-minutes."]}}